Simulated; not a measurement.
{"formula": "Ca6RuGa2", "space_group": "P-62m", "property": "orbital make-up of the electronic states", "method": {"name": "r²SCAN, with Löwdin's projections of the states", "program": "our DFT code", "known_error": "In our tests on 61 crystals, our DFT code and VASP agreed within 0.05 eV on a centre and 1 point on a share nine times in ten, but another choice of orbitals often changes a share by 10 to 60% of itself, and typically moves a centre by 0.1 eV, or by 0.3 for an early metal's d and 0.7 for a metal's p."}, "notes": ["Our DFT code projects the states on free atoms' orbitals, made orthogonal by Löwdin's method, and our own script averages over energy, so counts and shares are approximate.", "A shell's centre is the mean energy of the middle 80% of its filled states, over all its element's atoms, and its marks are the means around their 10% and 90% points. Its count includes its share of the bonds, so a formally empty shell has one too.", "Energies are from the Fermi level, and states are counted down to −12 eV, or −17 for Ga 4s and Ga 4p. A shell may have gaps between its marks, so its centre is a mean and needn't be a level. Weight in a distant band can pull a mark far out, and the centre too.", "Densities of states are of both spins, and are converged to about 5%, except beside narrow peaks and in dips. Those at the Fermi level are averaged over about 0.1 eV, so beside a steep edge they take in its tail.", "The rest of the states lies in shells that aren't named, such as most elements' outer s, or in no orbital, as between the atoms. Most metals' empty p shells aren't projected on, so their neighbours' counts and shares take in part of that weight.", "The empty d shell of Ca is projected on for the shares, and not for the counts.", "The d shell of Ca is wide enough to take in part of the neighbours' states, so its weight at the Fermi level can be too high."], "caution": "The crystal's structure or ground state is in some doubt; see the notes after the results.", "values": {"filled_shells": {"Ru 4d": {"electrons_per_atom": 8.5, "centre_eV": -1.02, "lower_mark_eV": -1.5, "upper_mark_eV": -0.6}, "Ga 4s": {"electrons_per_atom": 1.7, "centre_eV": -5.7, "lower_mark_eV": -6.4, "upper_mark_eV": -3.1}, "Ga 4p": {"electrons_per_atom": 3.2, "centre_eV": -1.04, "lower_mark_eV": -2.3, "upper_mark_eV": -0.2}}, "states_at_the_fermi_level_per_eV_per_atom": 0.54, "mean_states_per_eV_per_atom_in_ranges_from_the_fermi_level": {"−1.5 to 0 eV": 1.15, "−0.3 to 0 eV": 0.69, "0 to 0.3 eV": 0.45, "0 to 1.5 eV": 0.63}, "shares_at_the_fermi_level_percent": {"Ga 4p": 46, "Ca 3d": 37, "Ru 4d": 6, "Ga 4s": 1, "the rest": 10}, "states_at_the_fermi_level_per_eV_per_atom_of_its_element": {"Ca 3d": 0.3, "Ru 4d": 0.27, "Ga 4s": 0.03, "Ga 4p": 1.13}}, "structure": {"cell": {"a": 8.333, "c": 4.176}, "sites": [["Ca", "3f", 0.4046, 0, 0], ["Ca", "3g", 0.7601, 0, 0.5], ["Ru", "1a", 0, 0, 0], ["Ga", "2d", "1/3", "2/3", 0.5]], "relaxed_in": "r²SCAN", "starting_structure": "a calculated one from the Alexandria database"}, "ground_state": {"method": "r²SCAN", "program": "our DFT code", "energy_above_hull_meV_per_atom": 98, "magnetic_order": "ferromagnetic", "kind_of_order_is_decided_in_this_method": false}, "notes_on_the_results": {"notes": ["Within 1.5 eV of the Fermi level the density of states, per eV and atom and averaged over about 0.1 eV, is highest (2.04) at −0.85 eV. It stays above half of that from −1.48 to −0.63 eV. Within 1.5 eV of the Fermi level it is lowest (0.36) at +0.30 eV.", "The remaining notes are on the crystal's structure and ground state.", "The magnetic order is undecided, since the lowest states are too close to rank with confidence. DFT often gives a metal weak moments that the real one lacks, so this one's may not be real."]}, "run_times": {"this_property": ["Our DFT code, r²SCAN single point with density of states, 4 runs (9 atoms, 1,296-point k-mesh for the density of states, spin-polarised): from 61 s (225 k-points) to 2.0 min (832 k-points) on 16 vCPUs (AMD EPYC), summing to 5.7 min.", "Of these, the runs added for the analysis of the shells (methods run: r²SCAN) used 51 vCPU-minutes.", "Of these, the runs added for the analysis of the Fermi level (methods run: r²SCAN) used 41 vCPU-minutes.", "A calculation may also rest on runs that weren't added for it."]}}